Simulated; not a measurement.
{"reaction": "Ag(hfac)(PF3) → Ag(hfac) + PF3", "what": "Loss of PF3 from (hexafluoroacetylacetonato)(trifluorophosphine)silver as a neutral molecule, in the gas", "ligands": {"hfac": "hexafluoroacetylacetonato", "PF3": "trifluorophosphine"}, "about": "Each species is calculated as one uncharged molecule in vacuum, in its lowest form found, whatever its form in a real solid, liquid or vapour. Molecules are chosen to fill series, and some have never been made.", "series": ["Loss of L from Ag(hfac)L as a neutral molecule, in the gas"], "method": {"program": "The DFT code, in Gaussian basis sets, with all electrons and scalar relativity (X2C).", "structures": "Shapes, conformers and spins were searched with the learned potential OrbMol-v2. The lowest few of each spin were then relaxed in PBE0-D3(BJ), which also gave the harmonic vibrations. That used x2c-TZVPPall on C and H, and the energies' basis on other atoms.", "energies": "Single points on those structures, each with a search for lower electronic states, in x2c-TZVPPall (quadruple zeta from K on) with added diffuse functions, and with no counterpoise correction. Open shells are unrestricted, and so is a singlet where that lowers it. Each species has the spin that is lowest in ωB97M-V, which is the main method. ωB97M(2) is a double hybrid. Its second-order term can fail badly for a partly filled d shell, above all in the first row.", "CCSD(T)": "On restricted Hartree–Fock orbitals, in x2c-TZVPPall, plus MP2's change on going to x2c-QZVPPall with added diffuse functions. Hf to Hg instead have cc-pwCVTZ-PP and cc-pwCVQZ-PP, with core potentials. The valence is correlated, with any shells just under it, and the rest is frozen. It isn't extrapolated to a complete basis.", "thermal_terms": "An ideal gas at 1 bar, of rigid rotors with PBE0-D3(BJ)'s unscaled harmonic vibrations. The entropy of modes under about 100 cm⁻¹ is damped by Grimme's formula. Only one conformer counts, so entropies and free energies of floppy molecules are rough. All the methods share these terms, and the spin–orbit shift.", "charges_and_bond_orders": "Intrinsic charges and spin populations come from the DFT code's own form of intrinsic atomic orbitals, and bond orders are Wiberg–Mayer indices in similar orbitals.", "spin_orbit_coupling": "Its shift is that of self-consistent two-component PBE0, in a triple-zeta basis with spin–orbit core potentials on heavy atoms. A light degenerate radical has its first-order lowering instead, and a free F, Cl or Br atom has its hydride's shift plus that lowering (an atom's from the DFT code's built-in PBE atom)."}, "check_against_measurements": "This reaction counts as unchecked, as the check had too few cases like it. On 25 measured binding enthalpies of neutral ligands (mostly CO on transition metals, and amines and ethers on group 13), ωB97M-V is off by a mean of 13 kJ/mol (12%), and misses the marks that were set beforehand.", "check_of_the_search": "Of 139 random reactions that were searched again, with 2.5 times the effort and other random starts, 0 of 263 species and 2 of 32 saddles came out over 4 kJ/mol lower. The largest fall in a barrier was 41 kJ/mol (13%). The reaction enthalpies moved by a mean of 0.1 kJ/mol (0.04%). That leaves out 1 whose repeat hadn't ended.", "products_less_reactants": {"enthalpy_at_298_K_kJ_per_mol": {"ωB97M-V": 89.6, "PBE0-D3(BJ)": 106.6, "r²SCAN-D4": 127.5, "ωB97M(2)": 102.2, "CCSD(T)": 101.9}, "agreement": "The 5 values agree on its sign. They span 38 kJ/mol, or 42% of ωB97M-V's.", "its_parts_kJ_per_mol": {"ωB97M-V electronic energy": 96.0, "spin–orbit shift": 0.4, "PBE0-D3(BJ) zero-point energy": -5.2, "heating to 298 K": -1.6}, "PBE0-D3(BJ)_entropy_at_298_K_J_per_mol_K": 162, "ωB97M-V_Gibbs_energy_at_1_bar_kJ_per_mol": {"298 K": 41, "500 K": 6, "700 K": -29}, "D3(BJ)_dispersion's_part_of_PBE0's_value_kJ_per_mol": 8.0}, "the_broken_bond_in_PBE0-D3(BJ)": {"ligand": "PF3", "distances_Å": {"Ag–P": 2.264}, "bond_order": 0.57, "relaxed_force_constant_N_per_m": 138, "ligand's_intrinsic_charge_e": 0.14, "ligand's_Bader_charge_e": 0.17, "electronic_energy_to_part_the_unrelaxed_fragments_kJ_per_mol": 120, "their_relaxation_afterwards_kJ_per_mol": {"the rest": -3, "the ligand": -4}}, "ceilings_on_the_rate": {"method": "A rough ceiling, as no path was searched: the equilibrium constant, times the rate at which the two products would rejoin if every collision of hard spheres 5 Å across did so, and at most kT/h. A barrier to rejoining, a change of spin or the need to line up makes the real rate lower, perhaps by powers of ten. It's the forward rate alone, in the high-pressure limit, so a small molecule at a reactor's pressure can be far slower, and a surface far faster. The rates aren't checked against measurements, and an error of 10 kJ/mol changes one 8-fold at 300 °C. The methods share their entropies, whose error can be tenfold too, and isn't in the spread.", "200 °C": {"log10_of_the_rate_per_s": {"ωB97M-V": 8.5, "PBE0-D3(BJ)": 6.6, "r²SCAN-D4": 4.3, "ωB97M(2)": 7.1, "CCSD(T)": 7.1}, "spread_across_methods_in_powers_of_ten": 4.2, "in_ωB97M-V": {"set_by": "the products' parting", "ΔH_kJ_per_mol": 87, "log10_of_the_prefactor_of_exp(−ΔH/RT)_per_s": 18.1}}, "300 °C": {"log10_of_the_rate_per_s": {"ωB97M-V": 10.2, "PBE0-D3(BJ)": 8.7, "r²SCAN-D4": 6.8, "ωB97M(2)": 9.1, "CCSD(T)": 9.1}, "spread_across_methods_in_powers_of_ten": 3.5, "in_ωB97M-V": {"set_by": "the products' parting", "ΔH_kJ_per_mol": 86, "log10_of_the_prefactor_of_exp(−ΔH/RT)_per_s": 18.0}}, "400 °C": {"log10_of_the_rate_per_s": {"ωB97M-V": 11.5, "PBE0-D3(BJ)": 10.1, "r²SCAN-D4": 8.5, "ωB97M(2)": 10.5, "CCSD(T)": 10.5}, "spread_across_methods_in_powers_of_ten": 2.9, "in_ωB97M-V": {"set_by": "the products' parting", "ΔH_kJ_per_mol": 84, "log10_of_the_prefactor_of_exp(−ΔH/RT)_per_s": 18.0}}}, "species": [{"species": "Ag(hfac)(PF3)", "name": "(hexafluoroacetylacetonato)(trifluorophosphine)silver", "formula": "C5HAgF9O2P", "spin": "singlet", "starts_relaxed": {"by the learned potential": 40, "by DFT, until clearly higher": 3}, "in_PBE0-D3(BJ)": {"bonds_to_the_centre": [{"ligand": "hfac", "count": 1, "binds": "by 2 of its 2 possible donor atoms", "distances_Å": {"Ag–O": [2.188, 2.188]}, "sum_of_those_bonds'_orders": 0.35, "ligand's_intrinsic_charge_e": -0.79}, {"ligand": "PF3", "count": 1, "distances_Å": {"Ag–P": 2.264}, "bond_order": 0.57, "relaxed_force_constant_N_per_m": 138, "ligand's_intrinsic_charge_e": 0.14}], "angles_degrees": {"O–Ag–O": [85], "O–Ag–P": [138]}, "centre's_charge_e": {"intrinsic": 0.65, "Bader": 0.58}, "dipole_moment_D": 4.4, "highest_filled_level_eV": -7.5, "orbital_gap_eV": 5.21, "zero_point_energy_kJ_per_mol": 202.1, "entropy_at_298_K_J_per_mol_K": 601, "strongest_harmonic_infrared_bands_[cm⁻¹,km/mol]": [[913, 445], [1192, 500], [1234, 463], [1281, 410], [1715, 504]], "atoms_Å": "Ag 0.000 0.000 0.000; F 4.244 -0.262 -2.315; C 3.687 0.950 -2.351; F 3.933 1.475 -3.553; F 4.299 1.711 -1.442; C 2.182 0.848 -2.026; O 1.961 0.352 -0.904; C 1.280 1.305 -2.986; C -0.104 1.272 -2.821; C -0.976 1.814 -3.972; F -0.265 2.253 -5.012; F -1.727 2.828 -3.537; F -1.794 0.857 -4.415; O -0.777 0.860 -1.856; H 1.674 1.704 -3.906; F -1.062 -2.375 1.988; P -0.827 -0.845 1.931; F -2.209 -0.353 2.433; F -0.012 -0.658 3.236"}}, {"species": "Ag(hfac)", "name": "(hexafluoroacetylacetonato)silver", "formula": "C5HAgF6O2", "spin": "singlet", "spins_tried": ["singlet", "triplet"], "starts_relaxed": {"by the learned potential": 30, "by DFT, until clearly higher": 5}, "in_PBE0-D3(BJ)": {"bonds_to_the_centre": [{"ligand": "hfac", "count": 1, "binds": "by 2 of its 2 possible donor atoms", "distances_Å": {"Ag–O": [2.201, 2.201]}, "sum_of_those_bonds'_orders": 0.43, "ligand's_intrinsic_charge_e": -0.78}], "angles_degrees": {"O–Ag–O": [90]}, "centre's_charge_e": {"intrinsic": 0.79, "Bader": 0.75}, "dipole_moment_D": 4.75, "highest_filled_level_eV": -7.44, "orbital_gap_eV": 4.45, "zero_point_energy_kJ_per_mol": 174.4, "entropy_at_298_K_J_per_mol_K": 490, "strongest_harmonic_infrared_bands_[cm⁻¹,km/mol]": [[1191, 674], [1233, 418], [1286, 344], [1548, 425], [1709, 413]], "atoms_Å": "Ag 0.000 0.000 0.000; F 0.811 1.097 5.278; C 1.409 0.657 4.170; F 1.887 -0.562 4.426; F 2.444 1.461 3.922; C 0.475 0.608 2.939; O 1.060 0.189 1.920; C -0.845 1.024 3.128; C -1.854 1.063 2.161; C -3.243 1.563 2.616; F -4.158 0.613 2.410; F -3.295 1.901 3.906; F -3.596 2.635 1.904; O -1.836 0.755 0.952; H -1.114 1.347 4.119"}}, {"species": "PF3", "name": "phosphorus trifluoride", "formula": "F3P", "smiles": "FP(F)F", "spin": "singlet"}], "run_times": ["search over shapes, conformers and spins, with the learned potential OrbMol-v2, 3 runs (4 to 19 atoms): 13 to 138 s each on 4 vCPUs (AMD EPYC).", "PBE0-D3(BJ) relaxations and vibrations, in the DFT code (19 atoms): 675 s on 16 vCPUs (AMD EPYC).", "single points in four functionals, with PBE0's charges and bond orders, in the DFT code (19 atoms): 304 s on 16 vCPUs (Intel Xeon).", "PBE0-D3(BJ) relaxations and vibrations, in the DFT code (15 atoms): 1,056 s on 8 vCPUs (AMD EPYC).", "single points in four functionals, with PBE0's charges and bond orders, in the DFT code (15 atoms): 303 s on 8 vCPUs (AMD EPYC).", "PBE0-D3(BJ) relaxations and vibrations, in the DFT code (4 atoms): 23 s on 4 vCPUs (AMD EPYC).", "single points in four functionals, with PBE0's charges and bond orders, in the DFT code (4 atoms): 13 s on 4 vCPUs (AMD EPYC).", "PBE0 single points without and with spin–orbit coupling, in the DFT code, 2 runs (15 to 19 atoms): 24 to 57 s each on 8 vCPUs (AMD EPYC).", "CCSD(T) in a triple-zeta basis, and MP2 in a quadruple-zeta one, in the DFT code, 2 runs (15 to 19 atoms): 37 to 51 s each on one H200.", "PBE0 single points without and with spin–orbit coupling, in the DFT code (4 atoms): 4 s on 4 vCPUs (AMD EPYC).", "CCSD(T) in a triple-zeta basis, and MP2 in a quadruple-zeta one, in the DFT code (4 atoms): 8 s on 4 vCPUs (AMD EPYC).", "PBE0-D3(BJ) single points of the two unrelaxed fragments, in the DFT code (15 atoms): 25 s on 8 vCPUs (AMD EPYC)."]}